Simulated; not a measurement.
{"formula": "PtCu2Au", "space_group": "P4/mmm", "property": "plasma frequency and Fermi velocity", "method": {"name": "r²SCAN", "program": "The DFT code and BoltzTraP2 26.3.1", "known_error": "In our tests on 28 metals, its plasma frequencies missed the measured ones by 13% in the median and were mostly too high, most of all in the magnets Fe and FeSn, at 1.7 and 2.6 times the measured."}, "notes": ["BoltzTraP2 interpolated the bands from 330 irreducible k-points. The sums over the Fermi surface are at 300 K, without spin–orbit coupling. The plasma frequency is Drude's, unscreened. All electrons are taken to have one mean free path λ, which isn't calculated. Correlations that make electrons heavier are left out."], "values": {"plasma_frequency_eV": 6.96, "rms_fermi_velocity_1e5_m_per_s": 9.07, "resistivity_times_mean_free_path_1e-16_ohm_m2": 9.41, "lowest_plasma_frequency_eV": 6.96, "highest_plasma_frequency_eV": 6.97, "resistivity_times_mean_free_path_along_best_axis_1e-16_ohm_m2": 8.9, "resistivity_times_mean_free_path_along_worst_axis_1e-16_ohm_m2": 10.6}, "structure": {"cell": {"a": 2.811, "c": 7.064}, "sites": [["Pt", "1a", 0, 0, 0], ["Cu", "2h", 0.5, 0.5, 0.2416], ["Au", "1b", 0, 0, 0.5]], "relaxed_in": "r²SCAN", "starting_structure": "a calculated one from the Alexandria database"}, "ground_state": {"method": "r²SCAN", "program": "dft", "energy_above_hull_meV_per_atom": 0, "magnetic_order": "none"}, "notes_on_the_results": {"notes": ["The plasma frequency is 6.97 eV in the ab plane and 6.96 along c, with a root mean square of 6.96. On their own k-mesh, these sums have 0.31 states per eV and atom at the Fermi level.", "The resistivity times λ is 8.90 × 10⁻¹⁶ Ω m² in the ab plane and 10.6 along c, with a harmonic mean of 9.41."]}, "run_times": {"this_property": ["r²SCAN single point with band energies, 3 runs (4 atoms, 768 k-points): from 10 s (bands at 140 k-points) to 16 s (bands at 320 k-points) on 4 vCPUs (AMD EPYC), summing to 40 s.", "BoltzTraP2, band interpolation and Boltzmann transport, 2 runs (4 atoms, 5 bands): 11 s (140 irreducible k-points) and 12 s (330 irreducible k-points) on 4 vCPUs (AMD EPYC).", "Together these used 4.2 vCPU-minutes."]}}